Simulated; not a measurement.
{"formula": "Pt2AgB", "space_group": "Cmcm", "property": "Bader charges", "method": {"name": "r²SCAN, with Bader's analysis of the density", "program": "our DFT code", "known_error": "In our tests on over 100 crystals, our DFT code's and VASP's mean charges of an element differed by 0.01 e in the median, and by about 0.3 e at most, in perchlorates, where our DFT code's match a calculation with all the electrons."}, "notes": ["A Bader charge is not an oxidation state: in a salt it's usually smaller, and in an alloy it also counts how the atoms share the space.", "Our own script averages the atoms' charges, and gives any maximum of the density on a bond between two like atoms of a non-metal or metalloid to those atoms.", "Electrons between the atoms, as in an electride, count as an atom's unless the density has a maximum there.", "The values leave out spin–orbit coupling."], "values": {"mean_charges_e": {"Pt": -0.34, "Ag": 0.2, "B": 0.48}, "mean_basin_volumes_Å3": {"Pt": 17.0, "Ag": 15.6, "B": 5.9}}, "structure": {"cell": {"a": 2.881, "b": 13.761, "c": 5.592}, "sites": [["Pt", "8f", 0, 0.1574, 0.0015], ["Ag", "4c", 0, 0.5037, 0.25], ["B", "4c", 0, 0.2824, 0.25]], "relaxed_in": "r²SCAN", "starting_structure": "a calculated one from the Alexandria database"}, "ground_state": {"method": "r²SCAN", "program": "our DFT code", "energy_above_hull_meV_per_atom": 0, "magnetic_order": "none"}, "run_times": {"this_property": ["Our DFT code, r²SCAN single point with Bader charges (8 atoms, 864 k-points): 38 s on 4 vCPUs (AMD EPYC)."]}}